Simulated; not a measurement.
{"formula": "Pd3In", "space_group": "I4/mmm", "property": "vacancy", "of": {"defect": "In vacancy", "ends_as": "Pd on In's site, 5.0 Å from a vacancy of Pd", "charge": 0}, "method": {"name": "r²SCAN supercell, relaxed in a fixed cell", "program": "dft", "known_error": "In 25 pure metals the vacancy's energy was 0.3 eV from the measured one on average and up to 1.1 eV off; no alloy or metallic compound was checked, and of magnetic compounds only two oxides, whose O vacancies were 0.3 and 0.9 eV too high."}, "notes": ["Those differ slightly, which adds to the error of any difference between the runs, and can by itself fail a check.", "It is in a supercell of 72 atoms that repeats every 11.6 Å.", "In the compound the chemical potential of In is at most its element's, and wherever it is lower, the vacancy costs less by as much."], "caution": "Some of these results are doubtful; see the notes after them.", "structure": {"cell": {"a": 4.08, "c": 15.349}, "sites": [["Pd", "4c", 0, 0.5, 0], ["Pd", "4d", 0, 0.5, 0.25], ["Pd", "4e", 0, 0, 0.1261], ["In", "4e", 0, 0, 0.375]], "relaxed_in": "r²SCAN", "starting_structure": "a calculated one from the Materials Project"}, "values": {"formation_energy_with_its_atom_put_in_its_element_eV": 3.23, "the_same_with_no_atom_moved_eV": 3.71, "element_as": "tetragonal In (space group I4/mmm)", "change_of_net_moment_muB": 0.0}, "ground_state": {"method": "r²SCAN", "program": "dft", "energy_above_hull_meV_per_atom": 0, "magnetic_order": "none"}, "notes_on_the_results": {"notes": ["The energy with no atom moved is rough, since it adds the gain by relaxing as found on the relaxation's coarser k-points.", "Relaxing moves the nearest atoms: 12 Pd by 0.01 Å inwards on average. One Pd atom moves into the empty site and leaves its own, so the defect is an antisite, 5.0 Å from a vacancy of Pd. The distances that shorten by 0.4 Å or more, to under 3.6 Å, are 2 Pd–Pd from 6.43 to 2.82 Å, 1 Pd–Pd from 4.80 to 2.79 Å, 1 Pd–Pd from 5.60 to 2.79 Å, 1 Pd–Pd from 5.77 to 2.80 Å, 1 Pd–Pd from 4.08 to 2.80 Å, 2 Pd–Pd from 7.55 to 2.83 Å and 2 more, which may include new bonds.", "The final run's finer k-points raised the vacancy's energy by 0.10 eV, which is included. A learned potential (PET-OMat) gave DFT its first guess, and found no other low minimum by pushing the atoms around this vacancy. The potential also relaxed nearby atoms of other elements into the empty site. Only its lowest result was a further starting structure for DFT, with one Pd moved in from 4.9 Å away, though the nearest Pd lies at 2.8 Å. That led to the lowest form. A form with the site still empty could persist behind a barrier, which wasn't calculated. Such a search can miss a still lower form. Also relaxed: the same site from its first guess, 0.39 eV higher (its largest move is Pd's 0.08 Å)."]}, "run_times": {"this_property": ["The learned potential PET-OMat, relaxations of a supercell with a vacancy (71 atoms, 1 defect position): 28 s on 16 vCPUs (AMD EPYC).", "r²SCAN relaxation in a fixed cell (71 atoms, 16 k-points, 3 steps): 2.8 min on 16 vCPUs (AMD EPYC).", "r²SCAN single point, 4 runs (71 atoms): from 51 s (16 k-points) to 6.0 min (16 k-points, spin-polarised) on 16 vCPUs (AMD EPYC), summing to 15 min.", "r²SCAN single point, 2 runs (8 atoms): 8 s (144 k-points) and 12 s (1,125 k-points) on 4 vCPUs (AMD EPYC).", "r²SCAN relaxation in a fixed cell, 2 runs (16 k-points, 4 steps): 6.1 min (71 atoms) and 7.5 min (72 atoms) on 16 vCPUs (Intel Xeon).", "r²SCAN single point, 3 runs (71 atoms): from 4.8 min (16 k-points, spin-polarised) to 27 min (5×5×5 k-mesh) on 16 vCPUs (Intel Xeon), summing to 40 min.", "Together these used 19 vCPU-hours.", "Its runs, timed or not, include those on the perfect crystal, but not any shared ones behind its element's energy.", "Besides those, the learned potential PET-OMat, relaxations with an atom of another element moved into the empty site: 12 min on 16 vCPUs (AMD EPYC), for 64 vacancies at once."]}}